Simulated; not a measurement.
{"formula": "La2Ag4Ga3Al", "space_group": "P-4m2", "property": "plasma frequency and Fermi velocity", "method": {"name": "r²SCAN", "program": "The DFT code and BoltzTraP2 26.3.1", "known_error": "In our tests on 28 metals, its plasma frequencies missed the measured ones by 13% in the median and were mostly too high, most of all in the magnets Fe and FeSn, at 1.7 and 2.6 times the measured."}, "notes": ["BoltzTraP2 interpolated the bands from 637 irreducible k-points. The sums over the Fermi surface are at 300 K, without spin–orbit coupling. The plasma frequency is Drude's, unscreened. All electrons are taken to have one mean free path λ, which isn't calculated. Correlations that make electrons heavier are left out."], "structure": {"cell": {"a": 4.411, "c": 10.875}, "sites": [["La", "2g", 0, 0.5, 0.249], ["Ag", "1a", 0, 0, 0], ["Ag", "1b", 0.5, 0.5, 0], ["Ag", "2g", 0, 0.5, 0.6302], ["Ga", "1c", 0.5, 0.5, 0.5], ["Ga", "2g", 0, 0.5, 0.8655], ["Al", "1d", 0, 0, 0.5]], "relaxed_in": "r²SCAN", "starting_structure": "a calculated one from the Alexandria database"}, "values": {"plasma_frequency_eV": 4.88, "rms_fermi_velocity_1e5_m_per_s": 5.74, "resistivity_times_mean_free_path_1e-16_ohm_m2": 13.0, "lowest_plasma_frequency_eV": 4.44, "highest_plasma_frequency_eV": 5.08, "resistivity_times_mean_free_path_along_best_axis_1e-16_ohm_m2": 11.6, "resistivity_times_mean_free_path_along_worst_axis_1e-16_ohm_m2": 17.0}, "ground_state": {"method": "r²SCAN", "program": "dft", "energy_above_hull_meV_per_atom": 60, "magnetic_order": "none"}, "notes_on_the_results": {"notes": ["The plasma frequency is 5.08 eV in the ab plane and 4.44 along c, with a root mean square of 4.88. On their own k-mesh, these sums have 0.58 states per eV and atom at the Fermi level.", "The resistivity times λ is 11.6 × 10⁻¹⁶ Ω m² in the ab plane and 17.0 along c, with a harmonic mean of 13.0."]}, "run_times": {"this_property": ["r²SCAN single point with band energies (10 atoms, 200 k-points, bands at 50 k-points): 32 s on 4 vCPUs (AMD EPYC).", "r²SCAN single point with band energies, 6 runs (10 atoms, 200 k-points): from 13 s (bands at 105 k-points) to 45 s (bands at 637 k-points) on 16 vCPUs (AMD EPYC), summing to 3.1 min.", "BoltzTraP2, band interpolation and Boltzmann transport, 4 runs (10 atoms): from 6 s (8 bands, 105 irreducible k-points) to 8 s (8 bands, 637 irreducible k-points) on 4 vCPUs (AMD EPYC), summing to 28 s.", "Together these used 53 vCPU-minutes."]}}